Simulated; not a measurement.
{"formula": "Ta2V4Ge3C3", "space_group": "C2/c", "property": "orbital make-up of the electronic states", "method": {"name": "r²SCAN, with Löwdin's projections of the states", "program": "our DFT code", "known_error": "In our tests on 61 crystals, our DFT code and VASP agreed within 0.05 eV on a centre and 1 point on a share nine times in ten, but another choice of orbitals often changes a share by 10 to 60% of itself, and typically moves a centre by 0.1 eV, or by 0.3 for an early metal's d and 0.7 for a metal's p."}, "notes": ["Our DFT code projects the states on free atoms' orbitals, made orthogonal by Löwdin's method, and our own script averages over energy, so counts and shares are approximate.", "A shell's centre is the mean energy of the middle 80% of its filled states, over all its element's atoms, and its marks are the means around their 10% and 90% points. Its count includes its share of the bonds, so a formally empty shell has one too.", "Energies are from the Fermi level, and states are counted down to −17 eV. A shell may have gaps between its marks, so its centre is a mean and needn't be a level. Weight in a distant band can pull a mark far out, and the centre too.", "Densities of states are of both spins, and are converged to about 5%, except beside narrow peaks and in dips. Those at the Fermi level are averaged over about 0.1 eV, so beside a steep edge they take in its tail.", "The rest of the states lies in shells that aren't named, such as most elements' outer s, or in no orbital, as between the atoms. Most metals' empty p shells aren't projected on, so their neighbours' counts and shares take in part of that weight.", "These states are calculated without spin–orbit coupling, which would split Ta 5d."], "values": {"filled_shells": {"Ta 5d": {"electrons_per_atom": 4.0, "centre_eV": -3.89, "lower_mark_eV": null, "upper_mark_eV": -0.8}, "V 3d": {"electrons_per_atom": 3.9, "centre_eV": -2.73, "lower_mark_eV": -6.7, "upper_mark_eV": -0.4}, "Ge 4s": {"electrons_per_atom": 1.4, "centre_eV": -9.25, "lower_mark_eV": -11.6, "upper_mark_eV": -4.8}, "Ge 4p": {"electrons_per_atom": 2.9, "centre_eV": -3.87, "lower_mark_eV": null, "upper_mark_eV": -1.5}, "C 2p": {"electrons_per_atom": 3.3, "centre_eV": -4.87, "lower_mark_eV": -6.4, "upper_mark_eV": -3.4}}, "states_at_the_fermi_level_per_eV_per_atom": 0.5, "mean_states_per_eV_per_atom_in_ranges_from_the_fermi_level": {"−1.5 to 0 eV": 0.44, "−0.3 to 0 eV": 0.44, "0 to 0.3 eV": 0.59, "0 to 1.5 eV": 0.69}, "shares_at_the_fermi_level_percent": {"V 3d": 67, "Ta 5d": 14, "Ge 4p": 11, "C 2p": 4, "Ge 4s": 2, "the rest": 2}, "states_at_the_fermi_level_per_eV_per_atom_of_its_element": {"Ta 5d": 0.43, "V 3d": 1.0, "Ge 4s": 0.034, "Ge 4p": 0.21, "C 2p": 0.075}}, "structure": {"cell": {"a": 9.238, "b": 5.332, "c": 12.604, "beta": 104.13}, "sites": [["Ta", "8f", 0.0507, 0.0835, 0.9017], ["V", "8f", 0.1117, 0.417, 0.0852], ["V", "8f", 0.2214, 0.4167, 0.4148], ["Ge", "4e", 0, 0.5486, 0.25], ["Ge", "8f", 0.1839, 0.1003, 0.2497], ["C", "4c", 0.25, 0.25, 0], ["C", "8f", 0.0845, 0.2529, 0.5]], "relaxed_in": "r²SCAN", "starting_structure": "a calculated one from the Open Quantum Materials Database"}, "ground_state": {"method": "r²SCAN", "program": "our DFT code", "energy_above_hull_meV_per_atom": 10, "magnetic_order": "none"}, "notes_on_the_results": {"notes": ["Part of Ta 5d lies far down, among the s bands, which pull its lower mark down to −9.4 eV, so that isn't given as a value.", "Part of Ge 4p lies far down, among the s bands, which pull its lower mark down to −8.3 eV, so that isn't given as a value.", "Within 1.5 eV of the Fermi level the density of states, per eV and atom and averaged over about 0.1 eV, is highest (0.88) at +1.45 eV. Within 1.5 eV of the Fermi level it is lowest (0.28) at −1.25 eV."]}, "run_times": {"this_property": ["Our DFT code, r²SCAN single point with density of states (24 atoms, 192 k-points, 1,350-point k-mesh for the density of states): 97 s on 16 vCPUs (AMD EPYC)."]}}